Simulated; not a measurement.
{"formula": "LaScPt2Zn", "space_group": "I-4m2", "property": "plasma frequency and Fermi velocity", "method": {"name": "r²SCAN", "program": "The DFT code and BoltzTraP2 26.3.1", "known_error": "In our tests on 28 metals, its plasma frequencies missed the measured ones by 13% in the median and were mostly too high, most of all in the magnets Fe and FeSn, at 1.7 and 2.6 times the measured."}, "notes": ["BoltzTraP2 interpolated the bands from 180 irreducible k-points. The sums over the Fermi surface are at 300 K, without spin–orbit coupling. The plasma frequency is Drude's, unscreened. All electrons are taken to have one mean free path λ, which isn't calculated. Correlations that make electrons heavier are left out."], "structure": {"cell": {"a": 4.094, "c": 12.432}, "sites": [["La", "2a", 0, 0, 0], ["Sc", "2c", 0, 0.5, 0.25], ["Pt", "4e", 0, 0, 0.3894], ["Zn", "2d", 0, 0.5, 0.75]], "relaxed_in": "r²SCAN", "starting_structure": "a calculated one from the Alexandria database"}, "values": {"plasma_frequency_eV": 3.73, "rms_fermi_velocity_1e5_m_per_s": 3.75, "resistivity_times_mean_free_path_1e-16_ohm_m2": 14.6, "lowest_plasma_frequency_eV": 3.46, "highest_plasma_frequency_eV": 3.86, "resistivity_times_mean_free_path_along_best_axis_1e-16_ohm_m2": 13.3, "resistivity_times_mean_free_path_along_worst_axis_1e-16_ohm_m2": 18.2}, "ground_state": {"method": "r²SCAN", "program": "dft", "energy_above_hull_meV_per_atom": 45, "magnetic_order": "none"}, "notes_on_the_results": {"notes": ["The plasma frequency is 3.86 eV in the ab plane and 3.46 along c, with a root mean square of 3.73. On their own k-mesh, these sums have 0.79 states per eV and atom at the Fermi level.", "The resistivity times λ is 13.3 × 10⁻¹⁶ Ω m² in the ab plane and 18.2 along c, with a harmonic mean of 14.6."]}, "run_times": {"this_property": ["r²SCAN single point with band energies, 3 runs (5 atoms, 400 k-points): from 16 s (bands at 87 k-points) to 23 s (bands at 320 k-points) on 4 vCPUs (AMD EPYC), summing to 61 s.", "BoltzTraP2, band interpolation and Boltzmann transport, 2 runs (5 atoms, 5 bands): 5 s (87 irreducible k-points) and 6 s (180 irreducible k-points) on 4 vCPUs (AMD EPYC).", "Together these used 4.8 vCPU-minutes."]}}